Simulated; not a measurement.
{"formula": "CaMnOS", "space_group": "Cmc2_1", "property": "altermagnetism and spin splitting", "method": {"name": "r²SCAN", "program": "dft", "known_error": "Its classing of a given order agreed with a second analysis for all 137 antiferromagnets in our tests, so it is as sure as the calculated order and structure."}, "notes": ["The remaining notes are on the crystal's structure and ground state.", "r²SCAN can choose the wrong magnetic order, or give one to a crystal that really has none."], "caution": "The crystal's structure or ground state is in some doubt; see the notes after the results.", "structure": {"cell": {"a": 3.765, "b": 13.369, "c": 5.754}, "sites": [["Ca", "4a", 0, 0.1643, 0], ["Mn", "4a", 0, 0.4408, 0.0922], ["O", "4a", 0, 0.429, 0.4382], ["S", "4a", 0, 0.1675, 0.4936]], "relaxed_in": "r²SCAN", "starting_structure": "a calculated one from the Open Quantum Materials Database"}, "values": {"is_altermagnet": false, "largest_spin_moment_within_a_sphere_μB": 3.73, "best_other_order_less_best_altermagnet_meV_per_magnetic_atom": -56}, "ground_state": {"method": "r²SCAN", "program": "dft", "energy_above_hull_meV_per_atom": 0, "magnetic_order": "antiferromagnetic"}, "notes_on_the_results": {"notes": ["In the calculated order, spins are opposed in all of the Mn–Mn pairs at 3.28 Å and in all at 3.77 Å. The real crystal's pattern can be another.", "It isn't an altermagnet, since a translation takes one spin's atoms to the other's, which makes the two spins' bands the same at every k-point. Of the orders that were searched, the best altermagnet lies 56 meV per Mn higher. That compares the best order of each sort on the structure and k-points of the search's rougher runs, and so leaves out what each gains by relaxing.", "The remaining notes are on the crystal's structure and ground state.", "Without a U, the gap in r²SCAN of a compound with moments on an open d shell can be several times too narrow."]}}